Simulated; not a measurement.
{"property": "XPS core-level shifts at a defect", "host": "α-quartz SiO₂", "formula": "SiO2", "space_group": "P3_221", "defect": "Mg on a site of Si next to S on a site of O", "symbol": "Mg_Si–S_O(+2)", "charge": 2, "series": ["Core-level shifts of Mg in α-quartz SiO₂", "Core-level shifts of S in α-quartz SiO₂", "Core-level shifts of the host's atoms around a guest on a site of Si next to S on a site of O in α-quartz SiO₂"], "method": "Every value is calculated by DFT, and not measured, in the plane-wave PAW program VASP 6.6.1. The cell has 144 sites, on a lattice from r²SCAN in our DFT code, with one mean-value k-point, a cutoff of 410 eV and the PAW files Mg_GW, O, S_GW and Si_GW. The start is the lowest state of this charge in an earlier search of many sites, shapes and spins, in r²SCAN and HSE06. Its relaxation is in the meta-GGA r²SCAN, as a closed shell. That state's bonds, charges and core levels are used to choose at most three atoms, within 5.5 Å of the defect. On that structure, r²SCAN, the screened hybrid HSE06 and the GGA PBEsol give each one's binding energy as the difference of two total energies (ΔSCF), without and with a whole core hole. Its electron leaves the cell, the valence electrons relax, and the atoms and the other core electrons are held. The hole has no spin, and there is no spin–orbit coupling. Such an energy holds a constant of the PAW file, so only its shift is given, from a reference in the same supercell. Our own code aligns each cell with the perfect one by its far atoms' core levels, and takes out the potential of a charged defect's images, as Kumagai and Oba's point charges (Phys. Rev. B 89, 195205) in the crystal's calculated static permittivity. Bader charges are from critic2, with the smooth valence density summed in the whole density's basins, so they can differ from all-electron ones. The warm-ups start from neutral atoms' density, which in a charged cell draws a harmless warning from VASP's mixer (BRMIX).", "definitions": "A positive shift is to a higher binding energy. It's that between two peaks of one sample, with one Fermi level, in the limit of few defects. A defect that moves the Fermi level also moves all the peaks together, which isn't counted. A charged defect's own potential is counted, with no screening by free carriers or by a nearby defect of the other sign. The initial-state part is from the Kohn–Sham core level in the ground state, and the screening part is the rest, which is negative where the electrons screen the hole better than at the reference. The final state is the one that an SCF with a closed shell reached, and there are no satellites, widths or intensities. Few atoms lie beside a dilute defect, so a shift doesn't show that its peak could be seen. A small v is a vacancy.", "lab_check": "This method missed its lab check, whose mark was a mean miss of 25%. On 36 shifts of a host's atom with one or two known bonds changed, r²SCAN's mean miss was 0.63 eV, or 56% of the measured shifts' mean size (59% in HSE06 and 52% in PBEsol). Of the 34 that were measured at 0.3 eV or more, it gave 33 the right sign and 1 almost no shift, but it gave the smaller shift of Si–H in silicon the wrong sign. All are lines of O, C, Si, Ge or As, so no metal's line was checked, and none was measured at a lone defect in a bulk crystal. They are of the same bond at a surface, at an interface or in a film, where its strain, screening and charge differ. Our shift was too large in 13 of the 14 where our defect was charged (mostly O–H), and too small in 15 of the 22 where it was neutral. On 6 shifts between two forms of a guest, mostly in heavily doped or implanted samples, r²SCAN's mean miss was 2.55 eV (89%), with every sign right. Most of that miss is from two shifts in SiO₂ between forms of opposite charge, which it made about 2.5 times too large.", "known_error": "In our tests in r²SCAN, a cell about twice as large moved 35 shifts at 16 charged defects by a mean 0.02 eV (1.5% of their mean size) and at most 0.08, and 12 shifts at 6 neutral ones by a mean 0.04 eV (6%) and at most 0.15, at a deep defect in silicon. A cutoff of 600 eV with harder PAW files for the light elements moved 20 shifts by a mean 0.01 eV (0.7%). Like atoms' core levels in the perfect cells differ by up to 0.04 eV, and mostly by under 0.01, so a shift of under 0.1 eV means little. Searching 61 defects again, with three times the random moves, found a lower state at 7 of their 183 stable charges (4%).", "notes": ["In our test on one pair of gas molecules, the frozen core of this PAW file for Mg made the Mg 2p shift 13% larger than all-electron ΔSCF's in PySCF.", "In our tests on a few gas molecules, the frozen core of this PAW file for S made S 2p shifts about 6% larger than all-electron ΔSCF's in PySCF."], "lines": [{"line": "Mg 2p", "atom": "Mg1", "which": "the defect's own Mg", "neighbours_in_r²SCAN": "4 O at 1.88 to 2.10 Å and 1 Si at 2.62 Å", "Bader_charge_in_r²SCAN_e": 1.7, "against": "the line of Mg_Si(-2) in the same crystal", "shift_eV": {"r²SCAN": 7.22, "HSE06": 7.29, "PBEsol": 6.99}, "agreement_between_methods": "The three methods agree on the sign. They span 0.30 eV, or 4% of their mean size.", "parts_in_r²SCAN_eV": {"initial_state": 7.12, "screening": 0.1}, "alignment_and_images_included_in_r²SCAN_eV": 2.92, "reference_sites_in_r²SCAN": [{"neighbours": "4 O at 1.89 to 1.90 Å", "Bader_charge_e": 1.66}]}, {"line": "S 2p", "atom": "S2", "which": "the defect's own S", "neighbours_in_r²SCAN": "2 O at 1.60 to 1.61 Å and 1 Si at 2.45 Å", "Bader_charge_in_r²SCAN_e": 1.24, "against": "the line of S_O(0) in the same crystal", "shift_eV": {"r²SCAN": 6.43, "HSE06": 6.6, "PBEsol": 6.14}, "agreement_between_methods": "The three methods agree on the sign. They span 0.46 eV, or 7% of their mean size.", "parts_in_r²SCAN_eV": {"initial_state": 6.5, "screening": -0.07}, "alignment_and_images_included_in_r²SCAN_eV": 1.38, "reference_sites_in_r²SCAN": [{"neighbours": "2 Si at 2.07 to 2.08 Å", "Bader_charge_e": -1.39}]}, {"line": "O 1s", "atom": "O5", "which": "the O whose bonds the defect changes most, or one of several such, which is on or near a site of its own, 1.5 Å from the nearest part of the defect", "neighbours_in_r²SCAN": "1 S at 1.60 Å and 1 Si at 1.72 Å", "Bader_charge_in_r²SCAN_e": -1.37, "against": "the line of O in the perfect crystal", "shift_eV": {"r²SCAN": 2.75, "HSE06": 2.8, "PBEsol": 2.68}, "agreement_between_methods": "The three methods agree on the sign. They span 0.12 eV, or 4% of their mean size.", "parts_in_r²SCAN_eV": {"initial_state": 3.5, "screening": -0.75}, "alignment_and_images_included_in_r²SCAN_eV": 1.44, "reference_sites_in_r²SCAN": [{"neighbours": "2 Si at 1.61 to 1.62 Å", "Bader_charge_e": -1.62}]}], "structure_in_r²SCAN": {"shape": "One Mg lies between the sites, with 4 O at 1.88 to 2.10 Å and 1 Si at 2.62 Å. One S lies between the sites, with 2 O at 1.60 to 1.61 Å and 1 Si at 2.45 Å. A 4-fold site of Si is empty, 2.31 Å from the Mg and 1.38 Å from the S. A 2-fold site of O is empty, 3.78 Å from the Mg and 1.09 Å from the S. The two empty sites are 1.62 Å apart. Those two atoms are 3.67 Å apart.", "largest_force_eV_per_Å": 0.03, "triplet_above_the_closed_shell_at_this_structure_and_k_point_eV": 3.76, "nearest_and_most_shifted_atoms": {"columns": "atom, x, y and z (Å from the defect's middle), Bader charge (e), and initial-state shift (eV; Mg 2p, O 1s, S 2p and Si 2p) from its own site in the perfect crystal, or for one of the defect's own atoms from its reference", "rows": ["Mg1 0.979 1.728 -1.382 +1.70 +7.12", "S2 -0.139 -1.167 0.572 +1.24 +6.50", "O3 0.940 -0.004 0.867 -1.38 +3.48", "Si4 -2.275 -0.331 1.443 +3.06 +2.30", "O5 -0.078 -1.276 -1.025 -1.37 +3.50", "O6 -0.744 1.430 -0.688 -1.56 -0.12", "O7 2.591 2.984 -1.192 -1.64 +2.75", "O8 2.518 0.940 -2.501 -1.64 +2.75", "O9 -0.256 2.534 -2.881 -1.64 +1.92", "O10 -1.978 0.801 2.512 -1.60 +1.81", "O11 -2.708 -1.675 2.223 -1.60 +1.77", "O12 -3.308 0.096 0.309 -1.60 +1.80", "Si13 -1.575 2.034 -1.899 +3.20 +0.84", "Si14 3.680 2.015 -1.992 +3.22 +2.15", "Si15 2.385 -0.343 1.728 +3.22 +1.93", "Si16 0.993 -2.334 -1.854 +3.22 +2.16", "O17 1.866 -1.483 -2.902 -1.61 +1.97"]}, "references": {"Mg_Si(-2)": "One Mg lies on a 4-fold site of Si, with 4 O at 1.89 to 1.90 Å.", "S_O(0)": "One S lies 0.62 Å from a 2-fold site of O, with 2 Si at 2.07 to 2.08 Å."}, "primitive_cell_Å": ["4.9192 0.0000 0.0000", "-2.4596 4.2602 0.0000", "0.0000 0.0000 5.4160"], "supercell_matrix": [[-2, 1, 0], [-2, -3, 0], [2, 1, 2]], "nearest_image_Å": 13}, "run_times": ["r²SCAN relaxation in VASP, with core levels and a triplet's single point, 3 runs (144 atoms): 717 to 1,384 s each on 16 vCPUs (AMD EPYC).", "r²SCAN relaxation of the perfect cell in VASP, with core levels and Bader charges (144 atoms): 271 s on 16 vCPUs (Intel Xeon).", "r²SCAN single point in VASP, and its Bader charges in critic2, 4 runs (144 atoms): 145 to 203 s each on 16 vCPUs (AMD EPYC, Intel Xeon).", "r²SCAN single points without a core hole and with each, in VASP, from a semilocal warm-up, 4 runs (144 atoms): 248 to 867 s each on 16 vCPUs (AMD EPYC, Intel Xeon).", "HSE06 single point without a core hole, in VASP, from a semilocal warm-up, 4 runs (144 atoms): 559 to 944 s each on 16 vCPUs (AMD EPYC).", "HSE06 single point with a core hole, in VASP, from a semilocal warm-up, 6 runs (144 atoms): 463 to 1,044 s each on 16 vCPUs (AMD EPYC, Intel Xeon).", "PBEsol single points without a core hole and with each, in VASP, from a semilocal warm-up, 4 runs (144 atoms): 157 to 360 s each on 16 vCPUs (AMD EPYC, Intel Xeon).", "PBEsol single point without a core hole, in VASP, from a semilocal warm-up (144 atoms): 74 s on 16 vCPUs (Intel Xeon)."]}